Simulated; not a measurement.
{"formula": "AgZnAsS3", "space_group": "Cc", "property": "lattice thermal conductivity", "of": {"temperature_K": 300}, "method": {"name": "the phonons' Boltzmann equation with three-phonon, four-phonon and isotope scattering, and wave-like tunnelling between branches, on forces from r²SCAN", "program": "The DFT code, phono3py 4.13 and FourPhonon 1.3, with our own scripts for the force constants", "known_error": "In our test of r²SCAN near 300 K on 7 crystals with such strongly damped phonons, it was typically a factor of 1.4 from the measured value, and mostly too low."}, "notes": ["The crystal is taken as perfectly ordered, and any mixing of its elements on one kind of site, as in a solid solution, would usually lower the conductivity, and greatly if their masses differ widely.", "The conductivity is a mean over directions, for the perfect lattice as it is at 0 K, whether or not that survives to this temperature.", "The force constants were fitted to the forces in 142 randomly displaced supercells, with Born charges found by perturbation theory with r²SCAN.", "The strongest bonds set the cubic forces' share, which says little of a loosely held atom.", "The carriers' medians are weighted by the heat that each mode carries, and that of the free path needn't be the product of the other two. These medians follow whichever modes still carry the heat, so more scattering can raise them.", "Branches are counted from the lowest at each wavevector.", "The phonons' mesh has 810 wavevectors, and a listed mode's share of the heat is that of all its equivalent wavevectors together. The modes nearest Γ also stand for the longer waves that the mesh misses, so their shares, and those of the lowest frequencies, depend on the mesh. The four-phonon rates are sampled at random, so the lifetime and share of a mode that is scattered mostly that way can be far off.", "Tunnelling between branches is in the conductivity, and is left out of the shares of the heat and of the medians.", "Wavevectors q are in the reciprocal axes of the conventional cell.", "The remaining notes are on the crystal's structure and ground state.", "r²SCAN puts Cu's and Ag's filled d levels too high, so such a compound's gap is typically 0.6 to 1.1 eV too narrow, and can close."], "caution": "Some of these results are doubtful; see the notes after them.", "structure": {"cell": {"a": 6.578, "b": 11.089, "c": 7.619, "beta": 115.04}, "sites": [["Ag", "4a", 0, 0.0425, 0], ["Zn", "4a", 0.0293, 0.2865, 0.5298], ["As", "4a", 0.4974, 0.1364, 0.5012], ["S", "4a", 0.379, 0.3708, 0.1547], ["S", "4a", 0.423, 0.2706, 0.7038], ["S", "4a", 0.4261, 0.0338, 0.1248]], "relaxed_in": "r²SCAN", "starting_structure": "a calculated one from the Alexandria database"}, "values": {"conductivity_W_per_m_K": 0.68, "conductivity_by_axis_W_per_m_K": {"a": 0.83, "b": 0.58, "c": 0.68}, "principal_conductivities_W_per_m_K": [0.58, 0.64, 0.83], "isotopically_pure_conductivity_W_per_m_K": 0.69, "conductivity_in_100_nm_grains_W_per_m_K": 0.52, "conductivity_by_axis_within_one_100_nm_grain_W_per_m_K": {"a": 0.63, "b": 0.47, "c": 0.52}, "frequency_below_which_heat_is_carried_in_100_nm_grains_cm-1": {"50%": 34, "90%": 129}, "percent_of_heat_by_the_lowest_three_branches_in_100_nm_grains": 58, "lattice_thermal_diffusivity_mm2_per_s": 0.38, "isochoric_heat_capacity_MJ_per_m3_K": 1.82, "heat_carriers": {"median_free_path_nm": 28, "median_speed_km_per_s": 1.8, "median_lifetime_ps": 11, "percent_of_heat_capacity_that_carries_half_the_heat": 0.18}, "frequency_below_which_heat_is_carried_cm-1": {"50%": 23, "90%": 106}, "percent_of_heat_by_frequency_cm-1": {"0 to 20": 41, "20 to 40": 27, "40 to 60": 12, "60 to 80": 3, "80 to 100": 6, "100 to 120": 4, "120 to 140": 2, "140 to 160": 1, "160 to 180": 0, "180 to 200": 0, "over 200": 5}, "percent_of_heat_by_branch": {"1": 34, "2": 20, "3": 16, "4": 4, "5": 2, "6": 3, "7 to 36": 21}, "modes_that_carry_the_most_heat": [{"branch": 1, "at": "q = (0, 0, 1/9)", "equivalent_wavevectors": 2, "frequency_cm-1": 10, "speed_km_per_s": 1.9, "lifetime_ps": 170, "percent_of_heat": 8.0}, {"branch": 2, "at": "q = (1/9, 0, 0)", "equivalent_wavevectors": 2, "frequency_cm-1": 13, "speed_km_per_s": 2.2, "lifetime_ps": 76, "percent_of_heat": 5.2}, {"branch": 3, "at": "q = (1/9, 0, 0)", "equivalent_wavevectors": 2, "frequency_cm-1": 28, "speed_km_per_s": 4.3, "lifetime_ps": 19, "percent_of_heat": 5.0}, {"branch": 1, "at": "q = (0, 1/5, 0)", "equivalent_wavevectors": 2, "frequency_cm-1": 10, "speed_km_per_s": 1.6, "lifetime_ps": 110, "percent_of_heat": 4.6}, {"branch": 1, "at": "q = (1/9, 0, −1/9)", "equivalent_wavevectors": 2, "frequency_cm-1": 15, "speed_km_per_s": 2.4, "lifetime_ps": 40, "percent_of_heat": 3.4}, {"branch": 1, "at": "q = (1/9, 0, 0)", "equivalent_wavevectors": 2, "frequency_cm-1": 11, "speed_km_per_s": 1.8, "lifetime_ps": 73, "percent_of_heat": 3.2}, {"branch": 3, "at": "q = (0, 0, 1/9)", "equivalent_wavevectors": 2, "frequency_cm-1": 20, "speed_km_per_s": 3.6, "lifetime_ps": 15, "percent_of_heat": 2.5}, {"branch": 2, "at": "q = (0, 1/5, 0)", "equivalent_wavevectors": 2, "frequency_cm-1": 17, "speed_km_per_s": 2.6, "lifetime_ps": 22, "percent_of_heat": 2.4}], "heat_capacity_weighted_anharmonic_linewidth_percent_of_frequency": 5.9, "cubic_forces_at_classical_thermal_displacements_percent_of_harmonic": 20, "four_phonon_percent_of_heat_carrying_phonons_scattering": 29, "tunnelling_percent_of_conductivity": 23}, "ground_state": {"method": "r²SCAN", "program": "dft", "energy_above_hull_meV_per_atom": 35, "magnetic_order": "none"}, "notes_on_the_results": {"notes": ["The direction of the lowest principal value lies along b.", "The conductivity would be 50% higher without four-phonon scattering, and unchanged in the relaxation-time approximation.", "Our own correction for the longest sound waves, which phono3py's mesh samples poorly, gives 15% of the conductivity.", "The grains' walls are taken to scatter every phonon. The conductivity in grains includes 0.16 W/(m K) of tunnelling, which was calculated again with the walls' scattering added to the modes' widths. The values by axis within one grain include tunnelling.", "Tunnelling isn't calculated again for the mean values without four-phonon scattering and with one isotope of each element, but is held at 0.16 W/(m K).", "By the fitted force constants, the lowest optical mode at Γ is 37 cm⁻¹, with 75% of its kinetic energy on Ag; and the lowest mode of the waves that double the cell, at q = (0, 0, 1/2), is 29 cm⁻¹, with 72% of its kinetic energy on Ag and 11% on S. Under 40 cm⁻¹ the fit can be off by tens of cm⁻¹, and can hide a weak instability. A mode can be low because its atoms are heavy, so these shares needn't show which atom is held most loosely.", "At 300 K its phonons are strongly damped. Heat then also shifts their frequencies, which is left out, and can change the value by a third or more.", "A separate calculation of its harmonic spectrum, by frozen waves, found no imaginary mode at its own wavevectors."]}, "run_times": {"this_property": ["Drawing of randomly displaced supercells: 2 s on 4 vCPUs (Intel Xeon).", "r²SCAN single point, 126 runs: from 5 s (36 atoms, 12 k-points) to 30 s (60 atoms, 12 k-points) on 16 vCPUs, summing to 28 min.", "r²SCAN single point, 20 runs (36 atoms): from 27 s (2×2×2 k-mesh) to 49 s (9 k-points) on 4 vCPUs (Intel Xeon), summing to 13 min.", "r²SCAN DFPT permittivity and Born charges with their ground state (12 atoms, 63 k-points, further k-points of its own for the field's response): 30 s on 16 vCPUs (AMD EPYC).", "phono3py and FourPhonon, phonon Boltzmann transport with three-phonon scattering and randomly sampled four-phonon processes, after a fit of force constants to given forces (12 atoms, 810 three-phonon q-points): 10 min on 16 vCPUs (AMD EPYC).", "Together these used 11 vCPU-hours."]}}